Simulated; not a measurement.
{"formula": "BaAu2SiSe3S", "space_group": "P1", "property": "electronic permittivity and Born charges", "method": {"name": "HSE06 perturbation theory, with the ions held, on the structure from r²SCAN+rVV10", "program": "dft", "known_error": "In our tests of HSE06 on 19 crystals without moments, the electronic permittivity was typically 2% from the measured one, and at worst 35% too low."}, "notes": ["The indices and the reflectance, at normal incidence, hold well below the gap and above the vibrations, and the polarisability is by Clausius and Mossotti's relation. A single permittivity is a mean over directions, and the single index and the reflectance follow from the mean electronic permittivity. The principal indices are listed lowest first, and the birefringence is their spread.", "Tensors have x along a and y in the plane of a and b, and a Born tensor is that of the atom at its site's listed position, with a row for each direction of the field. An element's sites are numbered in the structure's order.", "The structure's stability wasn't tested in HSE06.", "The values leave out spin–orbit coupling."], "caution": "Some of these results are doubtful; see the notes after them.", "structure": {"cell": {"a": 6.518, "b": 6.527, "c": 6.517, "alpha": 74.21, "beta": 60.23, "gamma": 60.78}, "sites": [["Ba", "1a", 0, 0, 0], ["Au", "1a", 0.1731, 0.3166, 0.3244], ["Au", "1a", 0.8344, 0.6671, 0.6837], ["Si", "1a", 0.4877, 0.5002, 0.5113], ["Se", "1a", 0.4648, 0.5118, 0.1677], ["Se", "1a", 0.5375, 0.8301, 0.4942], ["Se", "1a", 0.8411, 0.1634, 0.5232], ["S", "1a", 0.1521, 0.4924, 0.8264]], "relaxed_in": "r²SCAN+rVV10", "starting_structure": "a calculated one from the Open Quantum Materials Database"}, "values": {"electronic_permittivity": 6.23, "refractive_index": 2.5, "principal_refractive_indices": [2.377, 2.472, 2.63], "birefringence": 0.253, "reflectance_below_the_gap": 0.183, "electronic_polarisability_Å3_per_formula_unit": 31.8, "electronic_permittivity_tensor": [[6.91, 0.04, -0.06], [0.04, 6.0, -0.2], [-0.06, -0.2, 5.77]], "born_charges_e": [{"site": "Ba", "mean": 2.9, "tensor": [[2.25, -0.05, 0], [-0.05, 3.19, 0.18], [0.03, 0.19, 3.27]]}, {"site": "Au1", "mean": 0.49, "tensor": [[0.83, 0.11, -0.2], [0.11, 0.34, -0.32], [-0.19, -0.3, 0.3]]}, {"site": "Au2", "mean": 0.57, "tensor": [[0.88, -0.1, 0.07], [-0.14, 0.37, -0.3], [0.07, -0.28, 0.45]]}, {"site": "Si", "mean": 2.56, "tensor": [[3.27, -0.05, -0.04], [-0.07, 2.25, 0.49], [0.05, 0.47, 2.17]]}, {"site": "Se1", "mean": -1.57, "tensor": [[-1.75, 0.17, -0.52], [0.21, -1.39, 0], [-0.12, -0.01, -1.57]]}, {"site": "Se2", "mean": -1.59, "tensor": [[-1.71, -0.51, 0.19], [-0.07, -1.72, -0.01], [0.22, 0, -1.35]]}, {"site": "Se3", "mean": -1.56, "tensor": [[-1.74, 0.54, -0.18], [0.15, -1.66, -0.01], [-0.28, 0, -1.28]]}, {"site": "S", "mean": -1.8, "tensor": [[-2.02, -0.1, 0.68], [-0.14, -1.38, -0.03], [0.22, -0.07, -1.99]]}]}, "ground_state": {"method": "r²SCAN+rVV10", "program": "dft", "energy_above_hull_meV_per_atom": 46, "magnetic_order": "none"}, "notes_on_the_results": {"notes": ["Those differ slightly, which adds to the error of any difference between the runs, and can by itself fail a check.", "The field's k-mesh was a little too coarse. So HSE06's response is corrected by two thirds of the change that r²SCAN shows from that mesh to a converged one, since HSE06's electronic permittivity changed by about that share in our tests. Uncorrected, the mean electronic permittivity is 6.12.", "Where the gap without exact exchange is narrow or closed, as it is here, HSE06's electronic permittivity can be far off.", "The remaining notes are on the crystal's structure and ground state.", "At its size, the gap in r²SCAN+rVV10 is typically 20 to 40% too narrow, by our tests, and can be under half the real one."]}, "run_times": {"this_property": ["HSE06 single point (8 atoms, 48 k-points): 25 s on 16 vCPUs (AMD EPYC).", "HSE06 DFPT permittivity and Born charges with their ground state (8 atoms, 48 k-points): 12 min on 32 vCPUs (AMD EPYC).", "r²SCAN DFPT permittivity and Born charges with their ground state (8 atoms, 48 k-points): 62 s on 16 vCPUs (AMD EPYC).", "r²SCAN DFPT permittivity and Born charges with their ground state (8 atoms, 5×5×5 k-mesh, further k-points of its own for the field's response): 67 s on 16 vCPUs (AMD EPYC).", "Together these used 6.9 vCPU-hours."]}}